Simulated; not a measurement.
{"material": "amorphous Hf₀.₇B₀.₃O₁.₅₉N₀.₁₈ on GaN", "family": "amorphous insulators on GaN and silicon carbide", "design": {"channel": "GaN", "host": "Hf", "guest": "B", "share": 0.3, "nitrogen": 0.1}, "what": "band alignment of amorphous Hf₀.₇B₀.₃O₁.₅₉N₀.₁₈ on GaN(0001)", "method": "The line-up is the mean of 10 stacks in r²SCAN, and the insulator's edges are the median of 6 vibrating cells in dielectric-dependent PBE0. All were quenched with the learned potential PET-MAD. The channel's edges are HSE06's, with spin–orbit coupling. The code is our DFT code, but for the channel's lattice and spin–orbit shift and the permittivity, which are VASP's. The interfaces are abrupt, with no interlayer. A stack has a gap if r²SCAN gives it over 0.3 eV at its one k-point. The others are averaged in, and the barriers are unsound if they are the majority. The optical permittivity is from r²SCAN in VASP.", "check_against_measurements": {"summary": "Barriers for holes were compared with 18 photoemission values from three groups, mostly of simple oxides on GaN. A change of insulator within one group's values was 0.63 eV off, against 1.03 eV for predicting no change, but among the metal oxides alone it was hardly better than predicting no change. Barriers for electrons failed the same check (1.6 eV off, no better than no change), and oxynitrides, the interface's own dipole and the other properties are unchecked.", "properties": {"barrier for holes": {"bar": "missed, with an error in a change of 0.63 eV, where 0.5 was allowed and predicting no change gives 1.03", "least_change_taken_as_resolved": "0.65 eV"}}, "failed": {"barrier for electrons": "an error in a change of 1.63 eV, against a bar of 0.50 and 1.60 for predicting no change"}}, "known_limit": "Against 12 measured cases on GaN and SiC, ten of this method's conduction edges were within about 0.8 eV, as often high as low. MgO's was about 3 eV too low, and that of an oxide of Al and Ti 1.5 eV too high. So a change in the barrier for electrons between insulators was no better than predicting none.", "caveats": ["By our own rule, a cell is partly crystallised if its cations' strongest Bragg peak is over half a perfect crystal's. Glassy ones have 0.15 to 0.4 of it, and some lie between.", "The hybrid's gaps of these glasses can miss those of real films by about 2 eV either way. Silica's is 9.9 eV against a measured 8.9 (Afanas'ev and Stesmans, 2000), and MgO's barriers on GaN are 2.3 eV for holes and 0.1 for electrons, against a measured 1.2 and 2.8 (Supardan and colleagues, 2019)."], "against_photoemission": "This very pair wasn't compared. In the check's HfO₂ on GaN, the barrier for holes is 0.31 eV above the median of 2 series of measurements (whose values span 1.3 eV). Nitrogen moves the valence edge, and this design may miss by another amount.", "percent_of_stacks_with_a_gap": 100.0, "channel_gap_ev": 3.154, "values": {"electron_barrier_ev": 1.985, "hole_barrier_ev": 0.569, "insulator_gap_ev": 5.708, "density_g_cm3": 7.428, "optical_permittivity": 3.824}, "standard_errors_of_sampling": {"electron_barrier_ev": 0.097, "hole_barrier_ev": 0.123, "insulator_gap_ev": 0.055, "density_g_cm3": 0.117, "optical_permittivity": 0.086}, "partly_crystallised_but_counted_with_the_rest": {"stacks": "0 of 10", "cells_of_the_glass": "0 of 6"}, "definitions": "The barrier for holes is the channel's valence edge less the insulator's, and that for electrons is the insulator's conduction edge less the channel's. By our own rule, the glass's valence edge passes over one filled level for every 20 anions, which in oxides usually puts it 0.2 to 0.7 eV under the highest, and with nitrogen can put it further. Its conduction edge passes over up to as many empty levels that are spread over fewer than ten atoms.", "run_times": ["r²SCAN and HSE06 on the channel's crystal in our DFT code (4 atoms): 11 s on 16 vCPUs (Intel Xeon).", "melt, quench and vibrations of the glass with PET-MAD, 6 runs (110 atoms): 1,158 to 2,225 s each on 4 vCPUs (AMD EPYC, Intel Xeon).", "r²SCAN relaxation of the glass in our DFT code, 6 runs (110 atoms): 190 to 702 s each on 16 vCPUs (AMD EPYC, Intel Xeon).", "levels of the glass in our DFT code, once with HSE06 and twice with dielectric-dependent PBE0, 6 runs (110 atoms): 440 to 835 s each on 16 vCPUs (AMD EPYC, Intel Xeon).", "melt and quench of the insulator on the channel with PET-MAD, 10 runs (287 atoms): 635 to 1,714 s each on 16 vCPUs (AMD EPYC, Intel Xeon).", "r²SCAN relaxation of the stack in our DFT code, 10 runs (377 atoms): 452 to 825 s each on 16 vCPUs (AMD EPYC, Intel Xeon)."]}